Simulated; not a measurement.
{"defect": "F in place of N", "passivant": "H", "place": "3.2 Å into the GaN from interface 1, the Ga face, (0001), of GaN under SiO₂", "stack": "SiO₂ on the polar faces of GaN", "series": ["H beside an impurity on one N site of GaN (at N101) in a stack of SiO₂ on the polar faces of GaN, by the impurity", "H beside F on the N site of GaN in a stack of SiO₂ on the polar faces of GaN, by its depth at interface 1, the Ga face, (0001), of GaN under SiO₂"], "model": "The clean cell has 266 atoms and is 11.5 × 11.5 Å in the plane. It repeats 12 Å of GaN and 13 Å of amorphous SiO₂, with no vacuum. In the plane the GaN has r²SCAN's lattice constant (a = 3.184 Å). The film is one small, fully bonded network of about 2.3 g/cm³, which stands in for the glass. Interface 1 has 12 Ga–O bonds to the film. Interface 2 has seven N–Si and four N–Ga bonds to the film, with four Ga atoms in the film beside it. Both faces' bonding was chosen by counting electrons, to fill every bond and to offset the crystal's polarisation. The cell has one threefold Ga atom and three threefold O atoms. The cell is one of 48 networks that were annealed by switching bonds under a model of springs, with six H atoms on chosen sorts of site. The learned potential PET-MAD relaxed the lowest, and r²SCAN chose among eight for a low energy, a clean gap, a small field in the channel and a usual density. The cell was aged until 47 anneals and pushes with PET-MAD proposed nothing that r²SCAN put 0.01 eV lower. r²SCAN then relaxed its atoms and its period. A real interface has many local structures, and this is only one.", "method": "Plane-wave PAW DFT in our DFT code, with waves that fade out about a cutoff of 510 eV and end at 561, the one k-point (¼, ¼, ¼) and 0.01 eV of Gaussian smearing. The meta-GGA r²SCAN and the screened hybrid HSE06 each relaxed all the atoms, at a fixed lattice. The learned potential PET-MAD, which knows no charge, relaxed 48 starts of the bare defect and 82 with the passivant, and proposed their forms. Rough neutral single points, and then the relaxed states' orbitals, suggested which charges could be stable with the Fermi level between about -0.3 and 3.5 eV on HSE06's scale below. No charge past ±4 was tried, nor past ±2 in a cell that differs from the clean one only by an O atom or an added H. r²SCAN relaxed the likeliest forms, and any that were built by rule, with the charge +4, +2, +1 or 0 when bare and +3, +2, +1 or 0 with the passivant. In each charge that the bare defect or the passivated one held, it also relaxed any new form among the lowest two that another learned potential found from those forms and 32 or more distortions. For the bare and the passivated defect that search had two rounds, whose starts and forms are counted together, repeats included. The second had more and other distortions, and handed up to twice as many forms to r²SCAN. In the end, in the model of the images, one Gaussian and its dipole were replaced, unless that gave a lower energy, by three Gaussian charges of either sign, at the defect's centre and 4 Å above and below it, which add up to its own and are fitted to the far atoms' potential. The forms were then ranked again. HSE06 relaxed the lowest of them, and further starts. Each charge's lowest state was then solved again with a free spin and a search for lower electronic states. A charge counts only if it stays at the defect, and its periodic images are removed by this study's own solution of Komsa and Pasquarello's model for layered dielectrics. The single points are only of the charges that HSE06 holds. So small a cell can't show a shallow level. A layer's band edges are calculated apart, in the same functional on a k-mesh, and lined up by the potential at its inner atoms. They are the bulk material's, and lack a thin layer's confinement, though a monolayer's are those of the lone sheet. A crystal's have r²SCAN's shift from spin–orbit coupling, which nothing else has, and a glass's lie in the tails of its bands. No energy has vibrations or temperature.", "known_errors": "Against 10 measured activation energies of H₂'s reaction with dangling bonds and of the H's loss, with zero-point terms, HSE06 was 0.35 eV off on average (16% of their size). That missed our marks, but beat predicting no change between like cases. The others' mean misses were: HISS 0.36 eV (17%), r²SCAN 0.39 eV (18%). At the Si and Ge of a channel, its barriers counted from H₂ in the gas were on average 0.33 eV too low (21%), and its energies to free an H atom 0.48 eV too high (18%). Some of the measured barriers count from H₂ dissolved in the oxide, which could move that first error by 0.1 eV (6%) either way. Those are all in Si, SiGe, SiC or SiO₂, and no other material's, passivant's or step's energy was checked. r²SCAN's anharmonic X–H stretches were on average 2.6% from 12 measured ones, some of them on free surfaces. That failed our check, as it did no better between like cases than predicting no change. Against 10 measured levels of dangling bonds at Si and SiC under SiO₂, HSE06 was 0.58 eV off on average (28% of the gap). That failed our check, as it did no better between like cases than predicting no change. On Si its +1/0 levels were on average 0.31 eV too low (28%), and its 0/−1 levels 0.13 eV too high (12%). On SiC those of a C adatom over a second-layer C, which may not be the measured centre, were 2.01 eV too high (62%). On the hollow site, which was tried afterwards, its +1/0 level was 0.43 eV too low (13%), and its 0/−1 level 0.92 eV too high (28%). Against 46 measured levels of main-group defects in bulk crystals, placed in the middle of such stacks' channels, HSE06 gave a value for 43, and was 0.13 eV off on average (7% of the gap). That missed our marks, but beat predicting no change between like cases. Against 24 measured levels of transition metals placed likewise, HSE06 was 0.18 eV off on average (13% of the gap). That passed our check. Against 9 measured levels in insulators, which are less surely assigned, HSE06 gave a value for 7, and was 0.54 eV off on average (8% of the insulator's calculated gap), mostly too low. That missed our marks, but beat predicting no change between like cases. Against 36 measured valence offsets at insulators, HSE06 was 0.73 eV off on average (36% of their size), mostly too low. That missed our marks, but beat predicting no change between like cases. HSE06's isotropic hyperfine couplings were a median of 22% from 9 measured ones. That missed our marks, but beat predicting no change between like cases. This stack's HSE06 barrier for holes from GaN into amorphous SiO₂, at its (0001) face, is 1.16 eV (53%) under the median of 4 laboratories' measurements, which span 1.4 eV. This stack's HSE06 barrier for holes from GaN into amorphous SiO₂, at its (000-1) face, is 1.60 eV (60%) under the median of 2 laboratories' measurements, which span 1.1 eV. This stack's HSE06 barrier for electrons from GaN into amorphous SiO₂, at its (0001) face, is 0.31 eV (11%) over one laboratory's measurement. This stack's HSE06 barrier for electrons from GaN into amorphous SiO₂, at its (000-1) face, is 1.10 eV (52%) over one laboratory's measurement. A 4×4 k-mesh moved r²SCAN's formation energies of seven defects by up to 0.03 eV (about 1%) in a stack on Si that is 12 Å wide, and a Si vacancy's by 0.18 eV (about 5%) in one of 11 Å. The search for forms had one round unless the method says two, and it can miss a lower one, above all in a glass. After one round, a harder search put some charge over 0.1 eV lower in r²SCAN in 18 of 70 random defects, by 0.55 eV on average (19% of those formation energies) and up to 1.3. After two, a third round did so in 8 of 50 others, by 0.47 eV on average (23% of those formation energies) and up to 1.0. A state with fewer than two unpaired electrons had our DFT code's light search for lower electronic states, and its standard one lowered none of 180 such states. In 139 defects, VASP's r²SCAN levels on the same structures differed by 0.02 eV on average (0.8% of the first layer's HSE06 gap). In 73 cases drawn at random, a wider search from another seed found a passivated form over 0.1 eV lower in r²SCAN for 21, by up to 3.44 eV (74% of its binding energy). In 69 cases, VASP's r²SCAN binding energy on the same structures differed by 0.03 eV on average (0.5%).", "notes": ["The lone interstitial: In HSE06's charge +1 it brings the new bonds N8–Ga53 and N68–H267. In HSE06's charge −1 it brings the new bonds Ga48–H267, Ga55–H267 and Ga58–H267.", "Bare: In charge +1 it lies 4.2 Å into the GaN from interface 1, the Ga face, (0001), of GaN under SiO₂.", "With the passivant: In charge +2 the atoms ended in different forms in HSE06 and r²SCAN, so part of their difference is one of structure.", "With the passivant: In charge +2 it lies 4.4 Å into the GaN from interface 1, the Ga face, (0001), of GaN under SiO₂."], "conventions": "Edges, levels and orbitals count from each functional's own valence edge of GaN, where that layer comes nearest to the bare defect, though a lone interstitial inside that layer counts from the edge at its own place. A built-in field makes that edge vary with depth, which moves any energy that changes the charge. A binding energy is what it takes to remove the passivant, and a reaction energy is negative where passivation gives energy off. An energy at an edge or at mid-gap has the Fermi level there in GaN, and each defect in its lowest held charge. Atoms keep their numbers in the clean stack, added ones follow those, and z runs across the layers. Each near atom is at its periodic image nearest the defect, so a bond may cross the cell's edge. An IAO charge is an atom's charge in our DFT code's intrinsic atomic orbitals.", "band_edges_eV": {"HSE06": {"GaN": {"valence": 0.0, "conduction": 3.21}, "amorphous SiO₂": {"valence": -1.03, "conduction": 6.45}}, "HISS": {"GaN": {"valence": 0.0, "conduction": 4.06}, "amorphous SiO₂": {"valence": -1.32, "conduction": 7.22}}, "TASK": {"GaN": {"valence": 0.0, "conduction": 3.11}, "amorphous SiO₂": {"valence": -0.9, "conduction": 7.6}}, "r²SCAN": {"GaN": {"valence": 0.0, "conduction": 2.36}, "amorphous SiO₂": {"valence": -0.76, "conduction": 5.61}}, "G₀W₀ from HSE06, in the bulk crystal, on HSE06's scale, with no like correction to the defect's levels": {"known_error": "G₀W₀'s edges aren't shown to be better than the hybrids'. It has no vertex terms or vibrations, its gap of Si is 1.41 eV, or 26% over the 1.12 measured at room temperature, and a start from r²SCAN made seven crystals' gaps 6 to 15% narrower.", "GaN": {"valence": -0.8, "conduction": 3.11}}}, "binding_energy_eV": {"against a free H atom": {"with both in charge +2": {"HSE06": 0.16, "HISS": 0.0, "r²SCAN": 0.28}, "with both in charge +1": {"HSE06": 2.73, "HISS": 2.85, "r²SCAN": 2.79}, "at the valence edge": {"HSE06": 2.78, "HISS": 3.24, "r²SCAN": 2.22}, "at mid-gap": {"HSE06": 1.7, "HISS": 1.73, "r²SCAN": 1.96}, "at the conduction edge": {"HSE06": 1.79, "HISS": 1.48, "r²SCAN": 2.15}}, "against interstitial H, as found at one place 4.8 Å into the GaN": {"at the valence edge, where HSE06 gives that the charge +1": {"HSE06": -0.18, "r²SCAN": -0.21}, "at mid-gap, where HSE06 gives that the charge +1": {"HSE06": 0.35, "r²SCAN": 0.71}, "at the conduction edge, where HSE06 gives that the charge −1": {"HSE06": 1.29, "r²SCAN": 1.8}}}, "reaction_energy_at_mid-gap_eV": {"exchanging atoms with H₂ molecules": {"HSE06": 0.57, "HISS": 0.53, "r²SCAN": 0.38}}, "effect on the gap of GaN": {"bare, it has a deep level in the gap; with the passivant, it has a deep level in the gap": ["HSE06", "HISS", "TASK", "r²SCAN"]}, "lowest_held_charges_as_the_Fermi_level_rises_through_that_gap": {"bare": {"HSE06": ["+2", "0"], "HISS": ["+2", "0"], "TASK": ["+2", "0"], "r²SCAN": ["+2", "0"]}, "passivated": {"HSE06": ["+3", "+1"], "HISS": ["+3", "+1"], "TASK": ["+3", "+1"], "r²SCAN": ["+3", "+1"]}}, "charge_transition_levels_eV": {"bare": {"+2/+1, which are never the lowest together in HSE06": {"HSE06": 2.63, "HISS": 3.14, "TASK": 2.38, "r²SCAN": 2.01}, "+2/0": {"HSE06": 2.45, "HISS": 2.91, "TASK": 2.17, "r²SCAN": 1.87}, "+1/0, which are never the lowest together in HSE06": {"HSE06": 2.28, "HISS": 2.68, "TASK": 1.96, "r²SCAN": 1.72}}, "passivated": {"+3/+2, which are never the lowest together in HSE06": {"HSE06": 2.62, "HISS": 3.24, "TASK": 2.29, "r²SCAN": 1.94}, "+3/+1": {"HSE06": 1.34, "HISS": 1.77, "TASK": 0.88, "r²SCAN": 0.72}, "+2/+1, which are never the lowest together in HSE06": {"HSE06": 0.06, "HISS": 0.3, "TASK": -0.53, "r²SCAN": -0.49}}}, "agreement_of_the_functionals": {"spread_of_the_binding_energy_at_mid-gap": "0.26 eV, or 15% of HSE06's binding energy", "all_give_the_reaction_with_the_elements_one_sign": true}, "bare_at_mid-gap_in_HSE06": [{"charge": "+2", "net_spin_moment_mu_B": 0, "atoms": [{"atom": "F267", "bonds_angstrom": {"Ga115": 2.15, "Ga118": 2.157}, "bond_angles_degrees": [112.6], "iao_charge": -0.45}], "new_bonds_angstrom": {"Ga115–F267": 2.15, "Ga118–F267": 2.16}, "largest_move_of_a_host_atom_angstrom": {"within 5 Å": 0.35, "beyond": 0.07}, "included_correction_for_periodic_images_eV": 0.47}], "passivated_in_HSE06": [{"charge": "+3", "net_spin_moment_mu_B": 0, "atoms": [{"atom": "F267", "bonds_angstrom": {"Ga118": 2.089, "Ga115": 2.155}, "bond_angles_degrees": [113.6], "iao_charge": -0.44}, {"atom": "H268", "bonds_angstrom": {"N133": 1.009}, "iao_charge": 0.26}, {"atom": "N133", "bonds_angstrom": {"H268": 1.009, "Ga118": 1.913, "Ga149": 1.972, "Ga146": 1.978}, "bond_angles_degrees": [102.0, 103.8, 106.5, 108.5, 112.4, 121.9], "iao_charge": -0.8, "iao_charge_in_the_clean_stack": -0.86}, {"atom": "Ga147", "bonds_angstrom": {"O241": 1.81, "N131": 1.928, "N134": 1.948, "O261": 2.011}, "bond_angles_degrees": [80.1, 86.2, 111.9, 115.7, 116.8, 130.4], "iao_charge": 0.97, "iao_charge_in_the_clean_stack": 0.96}, {"atom": "Ga136", "bonds_angstrom": {"N129": 1.878, "N121": 1.897, "N122": 1.908}, "bond_angles_degrees": [114.4, 116.7, 117.9], "iao_charge": 0.98, "iao_charge_in_the_clean_stack": 0.96}, {"atom": "O153", "bonds_angstrom": {"Si185": 1.631, "Ga150": 1.836}, "bond_angles_degrees": [117.0], "iao_charge": -0.85, "iao_charge_in_the_clean_stack": -0.81}], "new_bonds_angstrom": {"Ga115–F267": 2.16, "Ga118–F267": 2.09, "N133–H268": 1.01, "Ga147–O261": 2.01}, "broken_bonds_angstrom": {"N133–Ga147": 3.09, "Ga136–O153": 2.87}, "largest_move_of_a_host_atom_angstrom": {"within 5 Å": 0.84, "beyond": 0.28}, "included_correction_for_periodic_images_eV": 0.97}, {"charge": "+2", "net_spin_moment_mu_B": 1, "atoms": [{"atom": "F267", "bonds_angstrom": {"Ga86": 1.99, "Ga115": 2.047, "Ga118": 2.202}, "bond_angles_degrees": [111.2, 120.4, 122.7], "iao_charge": -0.43}, {"atom": "H268", "bonds_angstrom": {"N95": 1.013}, "iao_charge": 0.26}, {"atom": "Ga113", "bonds_angstrom": {"N128": 1.937, "N98": 1.946, "N95": 1.984}, "bond_angles_degrees": [103.5, 110.1, 124.6], "iao_charge": 0.67, "iao_charge_in_the_clean_stack": 0.85}, {"atom": "Ga80", "bonds_angstrom": {"N64": 1.875, "N67": 1.877, "N68": 1.908, "N35": 2.321}, "bond_angles_degrees": [90.3, 90.6, 91.6, 119.0, 119.0, 122.0], "iao_charge": 0.88, "iao_charge_in_the_clean_stack": 0.86}, {"atom": "N95", "bonds_angstrom": {"H268": 1.013, "Ga112": 1.955, "Ga109": 1.977, "Ga113": 1.984}, "bond_angles_degrees": [91.6, 108.9, 111.6, 112.1, 114.7, 116.6], "iao_charge": -0.79, "iao_charge_in_the_clean_stack": -0.86}], "new_bonds_angstrom": {"N35–Ga80": 2.32, "Ga86–F267": 1.99, "N95–H268": 1.01, "Ga115–F267": 2.05, "Ga118–F267": 2.2}, "broken_bonds_angstrom": {"Ga80–N95": 2.89}, "largest_move_of_a_host_atom_angstrom": {"within 5 Å": 0.7, "beyond": 0.19}, "hirshfeld_spins": {"Ga113": 0.32, "Ga118": 0.09, "N128": 0.08, "F267": 0.07}, "hyperfine_couplings_MHz": [{"atom": "Ga113", "isotope": "Ga-69", "isotropic": 1648.9, "principal_values": [1566.3, 1569.1, 1811.5]}, {"atom": "F267", "isotope": "F-19", "isotropic": 1160.7, "principal_values": [1084.2, 1090.6, 1307.1]}, {"atom": "Ga118", "isotope": "Ga-69", "isotropic": 138.1, "principal_values": [119.8, 121.7, 172.7]}, {"atom": "N128", "isotope": "N-14", "isotropic": 36.5, "principal_values": [32.4, 32.7, 44.3]}], "localised_orbitals": [{"eV": 1.33, "spin": "up", "filling": 1.0, "share_on_the_near_atoms": 0.64, "largest_shares": {"Ga113": 0.3, "F267": 0.1, "N128": 0.09, "N98": 0.08}}], "included_correction_for_periodic_images_eV": 0.47}, {"charge": "+1", "net_spin_moment_mu_B": 0, "atoms": [{"atom": "F267", "bonds_angstrom": {"Ga86": 1.93, "Ga115": 1.958}, "bond_angles_degrees": [133.4], "iao_charge": -0.46}, {"atom": "H268", "bonds_angstrom": {"Ga113": 1.649, "Ga118": 1.789}, "bond_angles_degrees": [166.6], "iao_charge": -0.17}], "new_bonds_angstrom": {"Ga86–F267": 1.93, "Ga113–H268": 1.65, "Ga115–F267": 1.96, "Ga118–H268": 1.79}, "largest_move_of_a_host_atom_angstrom": {"within 5 Å": 0.39, "beyond": 0.1}, "included_correction_for_periodic_images_eV": 0.12, "near_atoms_angstrom": {"H268": [-0.64, 0.33, 0.7], "F267": [0.64, -0.33, -0.7], "Ga118": [0.49, 1.71, 0.56], "Ga113": [-1.93, -0.7, 0.66], "Ga115": [1.59, -1.66, 0.38], "Ga86": [0.15, -0.23, -2.56], "N102": [-0.81, 2.86, -0.24], "N130": [1.34, -1.48, 2.25], "N133": [0.54, 1.59, 2.5], "Ga146": [-0.01, -0.25, 3.01], "N104": [2.22, 2.06, -0.26], "N98": [-3.07, 0.58, -0.23], "N128": [-1.84, -0.78, 2.63], "N73": [0.54, 1.59, -2.92], "N103": [3.24, -1.03, -0.31], "N100": [0.95, -3.29, -0.33], "Ga116": [-2.55, 2.31, 0.45], "N70": [1.46, -1.53, -2.96], "Ga88": [3.2, -1.0, -2.27]}}], "hydrogen's_vibrations_in_r²SCAN": {"charge": "+1", "harmonic_modes_of_its_H_with_all_other_atoms_held_per_cm": [787, 999, 1745], "their_zero_point_energy_eV": {"H": 0.219, "D": 0.155}}, "higher_forms_with_the_passivant": {"charge +3": {"HSE06": [{"eV_higher": 0.32, "net_spin_moment_mu_B": 0, "new_bonds_angstrom": {"N8–Ga53": 2.02, "Ga26–O172": 2.1, "N41–Ga86": 1.99, "N68–H268": 1.02, "Ga115–F267": 2.08, "Ga118–F267": 2.07}, "broken_bonds_angstrom": {"N8–Ga169": 3.23, "Ga26–N41": 3.14, "Ga53–N68": 3.08}}], "r²SCAN": [{"eV_higher": 0.42, "net_spin_moment_mu_B": 0, "new_bonds_angstrom": {"N8–Ga53": 2.03, "Ga26–O172": 2.11, "N41–Ga86": 1.99, "N68–H268": 1.02, "Ga115–F267": 2.09, "Ga118–F267": 2.07}, "broken_bonds_angstrom": {"N8–Ga169": 3.18, "Ga26–N41": 3.11, "Ga53–N68": 3.07}}, {"eV_higher": 0.51, "net_spin_moment_mu_B": 0, "new_bonds_angstrom": {"Ga115–F267": 2.13, "Ga118–F267": 2.12, "N130–H268": 1.01}, "broken_bonds_angstrom": {"N130–Ga146": 2.97}}, {"eV_higher": 0.72, "net_spin_moment_mu_B": 0, "new_bonds_angstrom": {"N100–H268": 1.03, "Ga115–F267": 2.13, "Ga118–F267": 2.12}, "broken_bonds_angstrom": {"N100–Ga114": 2.42}}, {"eV_higher": 0.82, "net_spin_moment_mu_B": 0, "new_bonds_angstrom": {"N95–H268": 1.02, "Ga109–H268": 1.88, "Ga115–F267": 2.13, "Ga118–F267": 2.19}, "broken_bonds_angstrom": {"N95–Ga109": 2.76}}, {"eV_higher": 0.87, "net_spin_moment_mu_B": 0, "new_bonds_angstrom": {"N104–H268": 1.03, "Ga115–F267": 2.18, "Ga118–F267": 2.2}, "broken_bonds_angstrom": {"N104–Ga120": 2.53}}, {"eV_higher": 0.95, "net_spin_moment_mu_B": 0, "new_bonds_angstrom": {"N95–H268": 1.01, "Ga112–H268": 1.86, "Ga115–F267": 2.13, "Ga118–F267": 2.16}, "broken_bonds_angstrom": {"N95–Ga112": 2.68}}, {"eV_higher": 1.32, "net_spin_moment_mu_B": 0, "new_bonds_angstrom": {"N8–Ga53": 2.15, "Ga26–O172": 2.21, "N35–Ga80": 2.28, "N41–Ga86": 2.14, "N95–H268": 1.02, "Ga113–F267": 2.18, "Ga115–F267": 2.12, "Ga118–F267": 2.09}, "broken_bonds_angstrom": {"N8–Ga169": 3.2, "Ga26–N41": 2.93, "Ga53–N68": 2.51, "Ga80–N95": 2.92}}]}, "charge +2": {"r²SCAN": [{"eV_higher": 0.04, "net_spin_moment_mu_B": 1, "new_bonds_angstrom": {"Ga86–F267": 1.99, "N95–H268": 1.02, "Ga115–F267": 2.05, "Ga118–F267": 2.2}, "broken_bonds_angstrom": {"Ga80–N95": 2.87}}, {"eV_higher": 0.2, "net_spin_moment_mu_B": 1, "new_bonds_angstrom": {"N35–Ga80": 2.31, "N95–H268": 1.02, "Ga113–F267": 1.98, "Ga118–F267": 2.02}, "broken_bonds_angstrom": {"Ga80–N95": 2.89}}]}, "charge +1": {"r²SCAN": [{"eV_higher": 0.04, "net_spin_moment_mu_B": 0, "new_bonds_angstrom": {"Ga86–H268": 1.66, "Ga113–F267": 1.91, "Ga115–H268": 1.71, "Ga118–F267": 1.93}}, {"eV_higher": 0.08, "net_spin_moment_mu_B": 0, "new_bonds_angstrom": {"Ga86–F267": 1.95, "Ga113–H268": 1.61, "Ga115–H268": 1.82, "Ga118–F267": 1.98}}, {"eV_higher": 0.31, "net_spin_moment_mu_B": 0, "new_bonds_angstrom": {"Ga86–F267": 1.96, "Ga113–F267": 1.98, "Ga115–H268": 1.74, "Ga118–H268": 1.62}}, {"eV_higher": 0.54, "net_spin_moment_mu_B": 0, "new_bonds_angstrom": {"Ga86–H268": 1.69, "Ga113–H268": 1.74, "Ga115–F267": 1.91, "Ga118–F267": 1.89}}, {"eV_higher": 0.58, "net_spin_moment_mu_B": 0, "new_bonds_angstrom": {"Ga86–Ga113": 2.55, "Ga113–F267": 1.87, "N128–H268": 1.03, "Ga146–F267": 2.13}, "broken_bonds_angstrom": {"Ga113–N128": 3.74}}, {"eV_higher": 0.68, "net_spin_moment_mu_B": 0, "new_bonds_angstrom": {"Ga86–Ga118": 2.5, "Ga113–F267": 2.07, "Ga118–F267": 1.91, "N133–H268": 1.03}, "broken_bonds_angstrom": {"Ga118–N133": 3.65, "Ga149–O152": 3.15}}, {"eV_higher": 1.85, "net_spin_moment_mu_B": 0, "new_bonds_angstrom": {"Ga86–F267": 1.89, "N95–H268": 1.02, "Ga113–Ga118": 2.69, "Ga115–F267": 1.95}, "broken_bonds_angstrom": {"Ga80–N95": 2.76}}, {"eV_higher": 2.05, "net_spin_moment_mu_B": 0, "new_bonds_angstrom": {"Ga86–Ga115": 2.63, "N98–H268": 1.03, "Ga110–H268": 1.9, "Ga113–F267": 1.87, "Ga118–F267": 1.96}, "broken_bonds_angstrom": {"N98–Ga110": 2.36}}, {"eV_higher": 2.16, "net_spin_moment_mu_B": 0, "new_bonds_angstrom": {"Ga86–Ga115": 2.63, "N102–H268": 1.02, "Ga113–F267": 1.93, "Ga118–F267": 1.9, "Ga119–H268": 1.92}, "broken_bonds_angstrom": {"N102–Ga119": 2.46}}]}}, "charges_tried_and_not_held_with_the_passivant": {"HSE06": {"0": "the charge or a change of bonds went elsewhere in the stack"}, "r²SCAN": {"0": "the charge or a change of bonds went elsewhere in the stack"}}, "run_times": ["r²SCAN relaxation in our DFT code, 28 runs (266 to 267 atoms): 59 to 561 s each on 16 vCPUs (AMD EPYC, Intel Xeon).", "search of the defect's forms with the learned potential PET-MAD, 6 runs (266 to 267 atoms): 155 to 942 s each on 16 vCPUs (AMD EPYC, Intel Xeon).", "r²SCAN single point with a search for lower states in our DFT code, 4 runs (266 to 267 atoms): 203 to 272 s each on 16 vCPUs (AMD EPYC).", "r²SCAN rough single points on the proposed forms in our DFT code, 18 runs (266 to 267 atoms): 70 to 211 s each on 16 vCPUs (AMD EPYC, AMD EPYC 9755, Intel Xeon, Intel Xeon 6975P-C).", "r²SCAN relaxation in our DFT code, 48 runs (266 to 267 atoms): 11 to 40 s each on one H100.", "relaxations with a learned potential, and not DFT, 19 runs (266 to 267 atoms): 4 to 20 s each on one shared H100.", "r²SCAN single point with a search for lower states in our DFT code, 8 runs (266 to 267 atoms): 13 to 23 s each on one H100.", "HSE06 relaxation in our DFT code (266 atoms): 371 s on 16 vCPUs (AMD EPYC).", "HSE06 single point with a search for lower states in our DFT code, 3 runs (266 to 267 atoms): 37 to 42 s each on one H200.", "HSE06 relaxation in our DFT code, 10 runs (266 to 267 atoms): 16 to 49 s each on one H100.", "HSE06 single point with a search for lower states in our DFT code, 8 runs (266 to 267 atoms): 41 to 89 s each on one H100.", "HSE06 relaxation in our DFT code (267 atoms): 880 s on 32 vCPUs (AMD EPYC 9755).", "HISS single point with a search for lower states in our DFT code, 6 runs (266 to 267 atoms): 57 to 100 s each on one H100.", "HISS single point with a search for lower states in our DFT code (266 atoms): 93 s on one H200.", "TASK single point with a search for lower states in our DFT code, 6 runs (266 to 267 atoms): 13 to 23 s each on one H100.", "TASK single point with a search for lower states in our DFT code (266 atoms): 142 s on 16 vCPUs (AMD EPYC).", "r²SCAN displacements of hydrogen in our DFT code (267 atoms): 678 s on 16 vCPUs (Intel Xeon Platinum 8259CL).", "HSE06 relaxation in our DFT code, 4 runs (267 atoms): 19 to 29 s each on one H200."]}